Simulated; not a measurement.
{"formula": "Sr(BH4)2", "space_group": "Pbcn", "property": "Seebeck coefficient against doping and temperature", "of": {"carriers": "electrons"}, "method": {"name": "Boltzmann equation at a constant relaxation time, on HSE06's bands with spin–orbit coupling, as our own script fitted them to its levels and r²SCAN's", "program": "The DFT code and BoltzTraP2 26.3.1", "known_error": "In our only tests with gaps over 1 eV in r²SCAN, on three oxides and TiCoSb, whose gaps reach 2.2 eV, it fell short of all 14 measured coefficients, typically by a third. Our checks add no k-points between the lines that a note describes, so a value can occasionally be off by several times what they show, above all where many bands cross near an edge, as in a supercell."}, "notes": ["Each mass is that of one parabolic band with as many electrons and the same conductivity or Seebeck coefficient.", "The values without an axis are for grains of all orientations side by side.", "While one sign of carrier conducts, the coefficient depends on how the relaxation time changes with energy, and not on its length. The second set of values has scattering in proportion to the density of states, which in doped crystals missed measurements by more, nearly always falling short, and sometimes had the wrong sign.", "Doping only moves the Fermi level in the static crystal's bands, which is crude at 10²¹ per cm³. Phonon drag and polarons are left out, and whether the crystal can be so doped or so heated isn't calculated.", "The remaining notes are on the crystal's structure and ground state.", "The gap in r²SCAN is typically 20 to 30% too narrow, by our tests."], "values": {"net_doping_per_cm3": [1e+18, 1e+19, 1e+20, 1e+21], "seebeck_coefficient_microvolt_per_K": {"300 K": [-562, -365, -182, -68], "600 K": [-670, -472, -280, -116], "900 K": [-727, -529, -333, -150]}, "seebeck_coefficient_with_scattering_by_density_of_states_microvolt_per_K": {"300 K": [-502, -306, -123, -27], "600 K": [-595, -397, -204, -56], "900 K": [-654, -456, -260, -88]}, "seebeck_coefficient_by_axis_microvolt_per_K": {"a": {"300 K": [-560, -363, -181, -61], "600 K": [-665, -468, -275, -110], "900 K": [-721, -523, -327, -145]}, "b": {"300 K": [-572, -375, -194, -79], "600 K": [-684, -486, -292, -119], "900 K": [-732, -534, -336, -146]}, "c": {"300 K": [-555, -358, -175, -61], "600 K": [-662, -465, -273, -119], "900 K": [-728, -530, -334, -159]}}, "conductivity_over_relaxation_time_1e18_per_ohm_m_s": {"300 K": [0.026, 0.26, 2.5, 19], "600 K": [0.021, 0.21, 2.1, 17], "900 K": [0.018, 0.18, 1.7, 15]}, "conductivity_over_relaxation_time_by_axis_1e18_per_ohm_m_s": {"a": {"300 K": [0.024, 0.24, 2.3, 17], "600 K": [0.02, 0.2, 1.9, 15], "900 K": [0.016, 0.16, 1.5, 13]}, "b": {"300 K": [0.023, 0.23, 2.3, 21], "600 K": [0.021, 0.21, 2.1, 19], "900 K": [0.018, 0.18, 1.8, 16]}, "c": {"300 K": [0.03, 0.3, 2.8, 19], "600 K": [0.024, 0.23, 2.3, 18], "900 K": [0.019, 0.19, 1.9, 16]}}, "fermi_level_above_the_conduction_band_bottom_eV": {"300 K": [-0.1, -0.04, 0.03, 0.16], "600 K": [-0.27, -0.15, -0.03, 0.14], "900 K": [-0.47, -0.29, -0.11, 0.11]}, "conductivity_mass_in_electron_masses": {"300 K": [1.1, 1.1, 1.1, 1.5], "600 K": [1.3, 1.3, 1.4, 1.6], "900 K": [1.6, 1.6, 1.6, 1.9]}, "seebeck_mass_in_electron_masses": {"300 K": [1.7, 1.7, 1.8, 2.3], "600 K": [2.0, 2.0, 2.0, 2.2], "900 K": [2.0, 2.0, 2.0, 2.0]}, "highest_power_factor_over_relaxation_time_1e10_W_per_m_K2_s": {"300 K": 9.7, "600 K": 25, "900 K": 34}, "doping_at_that_power_factor_per_cm3": {"300 K": 5e+20, "600 K": 6e+20, "900 K": 8e+20}, "seebeck_coefficient_at_that_power_factor_microvolt_per_K": {"300 K": -92, "600 K": -150, "900 K": -170}, "with_a_coefficient_of_at_least_100_microvolt_per_K": {"highest_power_factor_over_relaxation_time_1e10_W_per_m_K2_s": {"300 K": 9.6}, "doping_at_that_power_factor_per_cm3": {"300 K": 4e+20}, "seebeck_coefficient_at_that_power_factor_microvolt_per_K": {"300 K": -101}}, "gap_of_these_bands_eV": 7.11}, "structure": {"cell": {"a": 6.759, "b": 8.523, "c": 7.744}, "sites": [["Sr", "4c", 0, 0.1335, 0.25], ["B", "8d", 0.2105, 0.1529, 0.5765], ["H", "8d", 0.0358, 0.1166, 0.5823], ["H", "8d", 0.2068, 0.3934, 0.2072], ["H", "8d", 0.2079, 0.4044, 0.9513], ["H", "8d", 0.2095, 0.2956, 0.5654]], "relaxed_in": "r²SCAN", "starting_structure": "a calculated one from the Materials Cloud three-dimensional crystals database, as copied in the data set Massive Atomic Diversity"}, "ground_state": {"method": "r²SCAN", "program": "dft", "energy_above_hull_meV_per_atom": 0, "magnetic_order": "none"}, "notes_on_the_results": {"notes": ["The bands are r²SCAN's, corrected by a fit to HSE06's own levels at 37 k-points. Near the edges the fit misses a point that is left out of it by about 3 meV, on average.", "The bands have a gap of 7.11 eV, against a gap of 6.31 eV in r²SCAN with spin–orbit coupling.", "Within 0.3 eV of their bottom, the conduction bands have minima at a point near k = (0, 0, 0.38) (2 valleys), at a point near k = (0.38, 0, 0.02) (2 valleys, 0.13 eV higher), at a point near k = (0.38, 0.5, 0.27) (4 valleys, 0.27 eV higher) and at a point near k = (0.22, 0, 0) (2 valleys, 0.29 eV higher). Here k is in the reciprocal axes of the conventional cell. Valleys with a barrier of under 15 meV between them count as one. Where two bands cross, the interpolation can make the crossing look like a valley.", "The sums count the calculated bands' states within 1.2 eV of the band edges, with BoltzTraP2's limit on the Fermi function's argument (fd._FD_XMAX) set to 60. For the second set, our script finds the mean squared velocity at each energy in bins of 0.005 meV, on up to eight randomly shifted k-meshes.", "BoltzTraP2 interpolated the bands from 427 k-points that symmetry leaves distinct, and misses further points near the edges by about 2 meV. The crystal's lattice planes lie up to 8.5 Å apart, so each k-point near a band edge was put on a line of 12 across the zone, at right angles to those planes. As a check, the sums were repeated with lines of half as many, and with a Fourier series that is smoother from one line to the next, each time with other random shifts. That changes the given tables of Seebeck coefficients and conductivities by 4% or less, with a coefficient's size taken as at least 86 μV/K and at most 500.", "The highest power factor is sought among the dopings of 10¹⁷ to 10²¹ per cm³ that give the coefficient the carriers' own sign, and leave the Fermi level within 0.5 eV of the gap. At 300 K its coefficient is under 100 μV/K in size, so the carriers' own conduction of heat would leave a poor thermoelectric."]}, "run_times": {"this_property": ["r²SCAN+SOC single point with band energies, 6 runs (44 atoms, 24 k-points): from 16 s (bands at 6 k-points) to 94 s (bands at 118 k-points) on 16 vCPUs, summing to 3.8 min.", "Gaussian-process model of a hybrid's correction to the bands, 3 runs: 2 to 3 s each on 4 vCPUs, summing to 7 s.", "HSE06+SOC single point with band energies, 2 runs (44 atoms, 12 k-points, light settings): 78 s (bands at 13 k-points) and 6.6 min (bands at 18 k-points) on 16 vCPUs.", "r²SCAN+SOC single point with band energies, 2 runs (44 atoms, 24 k-points): 2.6 min (bands at 128 k-points) and 4.3 min (bands at 127 k-points) on 16 vCPUs (Intel Xeon).", "BoltzTraP2, band interpolation and Boltzmann transport, 3 runs (44 atoms, 25 bands): from 47 s (427 irreducible k-points) to 51 s (299 irreducible k-points) on 4 vCPUs (AMD EPYC), summing to 2.4 min.", "BoltzTraP2, band interpolation and search for valleys (44 atoms, 25 bands, 178 irreducible k-points): 8 s on 4 vCPUs (AMD EPYC).", "Together these used 5.2 vCPU-hours."]}}